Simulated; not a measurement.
{"formula": "BaV2O6", "space_group": "C2/m", "property": "lattice thermal conductivity", "of": {"temperature_K": 300}, "method": {"name": "harmonic phonons by finite displacements in r²SCAN", "program": "Our DFT code for the forces and phonopy 4.13 for the interpolation, with our own scripts for the force constants and sums", "known_error": "In our tests of r²SCAN, 11 of 136 crystals with a measured structure had an imaginary mode, and in 7 crystals whose lowest mode was at 20i to 73i cm⁻¹, VASP's lay within 9 cm⁻¹ of it."}, "notes": ["Wavevectors q are in the reciprocal axes of the conventional cell.", "The remaining notes are on the crystal's structure and ground state.", "In our tests on thirteen oxides of pentavalent V, the gap in r²SCAN was from 13% narrower than the measured one to 30% wider, and more often wider."], "structure": {"cell": {"a": 11.027, "b": 3.754, "c": 7.477, "beta": 102.52}, "sites": [["Ba", "2a", 0, 0, 0], ["V", "4i", 0.2341, 0, 0.6564], ["O", "4i", 0.0984, 0, 0.7062], ["O", "4i", 0.2485, 0, 0.4015], ["O", "4i", 0.3436, 0, 0.8507]], "relaxed_in": "r²SCAN", "starting_structure": "a guess, made by putting other elements into another crystal's structure, and relaxing or resizing it with learned potentials"}, "values": {"conductivity_W_per_m_K": null}, "ground_state": {"method": "r²SCAN", "program": "our DFT code", "energy_above_hull_meV_per_atom": 72, "magnetic_order": "none"}, "notes_on_the_results": {"notes": ["No conductivity was calculated, since the Boltzmann equation needs every phonon to be real.", "There are imaginary modes at 3 of the 6 wavevectors that were calculated. The lowest calculated mode is 34i cm⁻¹ at q = (1/2, 1/2, 0). It has 72% of its kinetic energy on Ba and 26% on O. Ba moves furthest. So the crystal would distort at 0 K, unless zero-point motion prevents it. Heat can make such a structure stable, which harmonic phonons can't show.", "The remaining notes are on the crystal's structure and ground state.", "The crystal lies 72 meV per atom above another structure of this formula, one from the Materials Project in space group C222."]}, "run_times": {"this_property": ["Our DFT code, r²SCAN single point, 21 runs (9 atoms, 128 k-points): 20 to 25 s each on 4 vCPUs (AMD EPYC), summing to 7.6 min.", "Our DFT code, r²SCAN single point, 60 runs (18 atoms, 64 k-points): 9 to 16 s each on 16 vCPUs (AMD EPYC), summing to 12 min.", "Our DFT code, r²SCAN DFPT permittivity and Born charges with their ground state (9 atoms, 60 k-points, further k-points of its own for the field's response): 11 s on 16 vCPUs (AMD EPYC).", "phonopy, phonon spectrum and thermal properties from given force constants (9 atoms): 3 s on 4 vCPUs (AMD EPYC).", "phonopy, phonon density of states from given force constants (9 atoms): 3 s on 4 vCPUs (AMD EPYC).", "Together these used 3.9 vCPU-hours."]}}